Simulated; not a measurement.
{"formula": "MnScInSe3", "space_group": "Cmcm", "property": "effective masses", "method": {"name": "r²SCAN+rVV10 without spin–orbit coupling or phonons, as the bare bands' conductivity masses, averaged over each edge's carriers at 300 K", "program": "The DFT code and BoltzTraP2 26.3.1", "known_error": "We have no test on magnets, whose masses depend strongly on the functional."}, "notes": ["A carrier's mass is the harmonic mean over directions.", "The distance to the next band is the least at one k-point, among the states within 0.1 eV of the edge.", "The masses are averaged over magnetic domains.", "Spin–orbit coupling on its heavy atoms can change the masses markedly.", "The moments are held in their order, which a real crystal may have lost at 300 K. Another order, even of nearly the same energy, can halve or double a heavy mass.", "The remaining notes are on the crystal's structure and ground state.", "Without a U, the gap in r²SCAN+rVV10 of a compound with moments on an open d shell can be several times too narrow.", "r²SCAN+rVV10 can choose the wrong magnetic order, or give one to a crystal that really has none."], "caution": "Some of these results are doubtful; see the notes after them.", "structure": {"cell": {"a": 3.919, "b": 13.971, "c": 10.567}, "sites": [["Mn", "4c", 0, 0.4426, 0.25], ["Sc", "4a", 0, 0, 0], ["In", "4c", 0, 0.738, 0.25], ["Se", "4c", 0, 0.057, 0.25], ["Se", "8f", 0, 0.3678, 0.0399]], "relaxed_in": "r²SCAN+rVV10", "starting_structure": "a calculated one from the Alexandria database"}, "values": {"electron_mass_mₑ": 1.4, "electron_masses_by_direction_mₑ": {"along c": 1.0, "along a": 1.6, "along b": 1.8}, "electron_density_of_states_mass_mₑ": 2.9, "effective_density_of_conduction_states_at_300_K_per_cm3": 1.2e+20, "distance_to_the_next_conduction_band_of_its_spin_eV": 0.0, "hole_mass_mₑ": 0.72, "hole_masses_by_direction_mₑ": {"along b": 0.65, "along c": 0.73, "along a": 0.8}, "hole_density_of_states_mass_mₑ": 1.1, "effective_density_of_valence_states_at_300_K_per_cm3": 2.9e+19, "distance_to_the_next_valence_band_of_its_spin_eV": 0.23}, "ground_state": {"method": "r²SCAN+rVV10", "program": "dft", "energy_above_hull_meV_per_atom": 64, "magnetic_order": "antiferromagnetic"}, "notes_on_the_results": {"notes": ["Two bands of one spin meet at the conduction bottom.", "The magnetic cell is twice as large as the crystal's primitive cell. That folds the bands, so the next band can be the same one, brought from another wavevector."]}, "run_times": {"this_property": ["r²SCAN+rVV10 single point with band energies, 7 runs (24 atoms, 72 k-points, spin-polarised): from 34 s (bands at 1 k-point) to 3.0 min (bands at 320 k-points) on 16 vCPUs (AMD EPYC), summing to 14 min.", "BoltzTraP2, band interpolation and Boltzmann transport (24 atoms, 16 bands, 625 irreducible k-points): 18 s on 4 vCPUs (Intel Xeon).", "Together these used 3.8 vCPU-hours."]}}